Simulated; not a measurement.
{"formula": "Li8PbO6", "space_group": "R-3", "property": "point defect", "of": {"defect": "Cl on O's site"}, "method": {"name": "HSE06 supercell at one k-point, with the atoms held where r²SCAN left them after a search in PBEsol, and corrected for its size", "program": "VASP 6.6.1, with our DFT code for the band gap and the permittivities, and pydefect 0.10.1 for the correction"}, "notes": ["Charges from +1 to −1 were calculated, in a supercell of 90 atoms whose images lie 9.9 Å apart. There, at one mean-value k-point, away from Γ, VASP relaxed eleven defect structures with PBEsol, and then, with r²SCAN, the best at each charge that the defect held. A relaxation stops, often at its first step in the second functional, once it is predicted to gain under 4 meV more in the first or 8 meV in the second, and that gain is counted. One that runs out of steps may have up to 50 meV left. The size correction (after Kumagai and Oba) uses a static permittivity of 11.9 to 12.2 by axis.", "Only the nearest neighbours are listed, so longer bonds may be left out.", "The remaining notes are on the crystal's structure and ground state.", "The gap in r²SCAN is typically 20 to 30% too narrow, by our tests."], "caution": "Some of these results are doubtful; see the notes after them.", "structure": {"cell": {"a": 5.521, "c": 15.626}, "sites": [["Li", "6c", 0, 0, 0.3491], ["Li", "18f", 0.0199, 0.3712, 0.8787], ["Pb", "3a", 0, 0, 0], ["O", "18f", 0.0083, 0.3559, 0.7507]], "relaxed_in": "r²SCAN", "starting_structure": "a measured one from the Crystallography Open Database"}, "values": {"host_band_gap_eV": 4.08, "stable_charges": [1, 0, -1], "further_charges_may_be_stable": true, "transition_levels": [{"charges": "+1/0", "above_valence_band_eV": 3.44, "below_conduction_band_eV": 0.65}, {"charges": "0/-1", "above_valence_band_eV": 3.47, "below_conduction_band_eV": 0.61}]}, "ground_state": {"method": "r²SCAN", "program": "our DFT code", "energy_above_hull_meV_per_atom": 0, "magnetic_order": "none"}, "notes_on_the_results": {"notes": ["VASP then ran HSE06 on three of the defect's structures and on the perfect cell, with the atoms held. Those are the states that were stable in r²SCAN or might become so, and the hybrid hasn't tested any other charge. The valence-band top is the perfect cell's highest level, moved by r²SCAN's step from its k-point to the true top, and the gap of 4.1 eV is HSE06's by our DFT code. These values leave out spin–orbit coupling, which widens the ground state's gap by 0.02 eV.", "As the Fermi level rises through the gap, the defect's charge goes from +1 to 0, then −1. (+1/0) lies 3.44 eV above the valence-band top and 0.65 eV below the conduction-band bottom. (0/−1) lies 3.47 eV above the valence-band top and 0.61 eV below the conduction-band bottom.", "Counting from the valence-band top, the study from r²SCAN's energies, in the same gap, has (+1/0) at 2.70 eV. That study's energy at a charge of 0 isn't plain r²SCAN's, whose self-interaction tends to spread a carrier. The trapped electron's energy is taken from its orbital, as calculated in the same structure without that carrier. Not all of that study's levels are settled.", "At a charge of +1, it has 6 Li at 2.13 to 2.47 Å and 1 Pb at 2.62 Å, where O had 6 Li at 1.87 to 2.49 Å and 1 Pb at 2.19 Å. At a charge of 0, with one unpaired electron and 78% of the atoms' spin on one Pb and four O, it has 6 Li at 2.10 to 2.49 Å and 1 Pb at 2.71 Å, where O had 6 Li at 1.87 to 2.49 Å and 1 Pb at 2.19 Å, and lies 0.3 Å off the site. At a charge of −1, it has 5 Li at 2.09 to 2.41 Å, where O had 5 Li at 1.87 to 2.12 Å and 1 Pb at 2.19 Å (of which 1 Pb is now 2.76 Å away), and lies 0.4 Å off the site.", "With self-interaction taken out, the study in r²SCAN traps an electron 1.39 eV from the conduction-band bottom, at a charge of 0. Methods can differ by half an eV or more on such a carrier, even on one structure.", "No starting structure put a second electron into the first one's distortion, so a state with two may lie lower than any here, which would deepen its level or add one.", "The charge 0 is stable by only 0.02 eV, which is within this method's error, so it may not be stable at all. In the study in r²SCAN, the last electron at a charge of −1 is bound hardly more deeply, if at all, than one that traps itself in the perfect crystal, which gains 0.67 eV with its self-interaction avoided. So it may belong or pass to the host, and that charge may not be stable. In such a compound of Pb, HSE06's gap may be too wide as well as too narrow, and the levels' depths err with it."], "on_the_method": {"known_error": "Twenty donors' levels were 0.13 eV from measured ones on average, but the eight deeper than 0.1 eV were 0.3 off and the worst 1.2."}}, "run_times": {"this_property": ["Our DFT code, r²SCAN single point (15 atoms, 4×4×4 k-mesh): 6 s on 4 vCPUs (AMD EPYC).", "Our DFT code, HSE06 single point with band energies (15 atoms, 50 k-points, bands at 2 k-points): 29 s on 16 vCPUs (AMD EPYC).", "Our DFT code, r²SCAN single point with band energies (15 atoms, 196 k-points, bands at 4 k-points): 7 s on 4 vCPUs (AMD EPYC).", "Our DFT code, r²SCAN DFPT Γ-point phonons, permittivity and Born charges with their ground state (15 atoms, 4×4×4 k-mesh, further k-points of its own for the field's response): 15 s on 16 vCPUs (AMD EPYC).", "pydefect, finite-size charge corrections, 15 runs: 2 to 5 s each on 4 vCPUs, summing to 36 s.", "Its runs, timed or not, include those on the perfect crystal, and the semilocal search for the defect's structures."]}}